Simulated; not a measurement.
{"formula": "ZnFe2O4", "space_group": "Fd-3m", "property": "Raman spectrum", "method": {"name": "harmonic modes at Γ, from force constants by displacements in r²SCAN+U", "program": "The DFT code, with our own scripts for the modes and their symmetries", "known_error": "In our tests on 11 magnets with a gap, ten of them with a U, half of 62 measured Raman lines were met within 1.2%, and nine in ten within 3.8%."}, "notes": ["Only a few kinds of bond are examined in naming a mode's motion, so it may also stretch others.", "The magnetic order has less symmetry than the atoms, and the modes are averaged over its domains, so any splitting that it causes is left out.", "Scattering by magnons is left out.", "The remaining notes are on the crystal's structure and ground state.", "In our tests on oxides, the gap in r²SCAN with a U missed measured ones by 0.5 eV on average, and was about as often too wide as too narrow.", "r²SCAN+U can choose the wrong magnetic order, or give one to a crystal that really has none."], "values": {"lines_allowed_by_symmetry": 5, "strongest_line_cm-1": null, "strongest_line_percent_of_area": null, "strongest_line_efficiency_1e-9_per_cm_per_sr": null, "total_efficiency_1e-9_per_cm_per_sr": null, "lines": [{"frequency_cm-1": 176, "symmetry": "T2g", "kinetic_energy_and_motion": "Zn 95%"}, {"frequency_cm-1": 357, "symmetry": "Eg", "kinetic_energy_and_motion": "O 100%; stretches Fe–O"}, {"frequency_cm-1": 448, "symmetry": "T2g", "kinetic_energy_and_motion": "O 95%"}, {"frequency_cm-1": 573, "symmetry": "T2g", "kinetic_energy_and_motion": "O 99%; stretches Fe–O"}, {"frequency_cm-1": 662, "symmetry": "A1g", "kinetic_energy_and_motion": "O 100%; stretches Zn–O and Fe–O"}], "optical_modes_by_where_symmetry_allows_them": {"Raman": "A1g + Eg + 3T2g", "infrared": "4T1u", "neither Raman nor infrared": "2A2u + 2Eu + T1g + 2T2u"}}, "structure": {"origin_choice": 2, "cell": {"a": 8.449}, "sites": [["Zn", "8a", 0.125, 0.125, 0.125], ["Fe", "16d", 0.5, 0.5, 0.5], ["O", "32e", 0.26, 0.26, 0.26]], "relaxed_in": "r²SCAN+U (U = 2.5 eV on Fe)", "starting_structure": "a measured one from the Crystallography Open Database"}, "ground_state": {"method": "r²SCAN+U", "program": "dft", "energy_above_hull_meV_per_atom": 0, "magnetic_order": "antiferromagnetic"}, "notes_on_the_results": {"notes": ["The lines' areas aren't calculated. The DFT code gives a magnet's only in a GGA, and in PBEsol without a U this one has no gap, or almost none.", "A separate calculation of its harmonic spectrum, by frozen waves, found no imaginary mode at its own wavevectors."]}, "run_times": {"this_property": ["r²SCAN+U finite-difference Γ-point phonons with their ground state (28 atoms, 64 k-points, spin-polarised): 4.7 min on 16 vCPUs (AMD EPYC).", "PBEsol single point (28 atoms, 36 k-points, spin-polarised): 18 s on 4 vCPUs (AMD EPYC).", "Together these used 76 vCPU-minutes."]}}